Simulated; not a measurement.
{"formula": "VAu2", "space_group": "Immm", "property": "relaxed structure and ground state", "method": {"name": "SCAN", "program": "VASP 6.6.1", "in_general": "The crystal is relaxed with density functional theory in VASP, a plane-wave PAW code, using SCAN, a meta-GGA functional, with spin. DFT starts from a learned potential's guess (PET-MAD or PET-OMat) where that lies near the starting structure, and from the starting structure too where the guess goes far. A few collinear magnetic orders are tried wherever a moment survives, and the relaxation keeps the starting symmetry unless such an order lowers it. All this is at 0 K, for perfectly ordered crystals, without zero-point energy, spin–orbit coupling, a Hubbard U or long-range dispersion forces. VASP gives the energies, forces and stresses, and our own optimiser moves the atoms and the cell, with the stress corrected for the finite cutoff.", "caveats": ["It is sometimes given in Amm2, a subgroup of this structure's Cmcm."]}, "values": {"volume_Å3_per_atom": 16.26, "density_g_per_cm3": 15.14, "formation_energy_eV_per_atom": -0.31, "band_gap_eV": 0.0, "magnetic_order": "antiferromagnetic", "net_spin_moment_μB_per_formula_unit": 0.0, "largest_atomic_spin_moment_μB": 2.08}, "structure": {"cell": {"a": 3.262, "b": 3.531, "c": 8.471}, "sites": [["V", "2a", 0, 0, 0], ["Au", "4i", 0, 0, 0.3371]], "relaxed_in": "SCAN", "starting_structure": "a measured one from the Crystallography Open Database", "before_relaxation": {"space_group": "Cmcm", "cell": {"a": 8.482, "b": 4.81, "c": 4.684}, "sites": [["V", "4c", 0, 0.22, 0.25], ["Au", "8g", 0.17, 0.72, 0.25]]}}, "measured": ["Measured at an unlisted temperature, in space group Cmcm: a = 8.482 Å, b = 4.810 Å and c = 4.684 Å (Zeitschrift für Metallkunde 53, 433, 1962; COD 1510476). The relaxed volume is 2.1% larger. The relaxed crystal is more symmetric than the measured one: its cell's shape differs by strains of up to 4.6%, and its atoms are displaced by up to 0.16 Å. The measured crystal has twice as many atoms in its primitive cell."], "notes_on_the_results": {"notes": ["Relaxed VAu₂: space group Immm, 3 atoms in the primitive cell, 16.26 Å³ per atom, 15.14 g/cm³", "The crystal began in space group Cmcm with 6 atoms in the primitive cell, and ended within 0.03 Å of this higher symmetry.", "Neighbours: V has 10 Au (8 at 2.77 and 2 at 2.86 Å) and 2 V at 3.26 Å. Au has 7 Au (1 at 2.76, 4 at 2.82 and 2 at 3.26 Å) and 5 V (4 at 2.77 and 1 at 2.86 Å).", "DFT ends in this structure both from the starting structure and from a learned potential's guess.", "Formation energy: −0.310 eV per atom, from bcc V (space group Im-3m, ferromagnetic in SCAN, unlike the real metal) and fcc Au (space group Fm-3m).", "Magnetism: antiferromagnetic, with no net moment. Spins are opposed in all of the V–V pairs at 3.26 Å and in none at 3.53 Å. The spins form alternating (101) layers, 3.0 Å apart. The moments within atomic spheres, whose radii are about 0.4 of each atom's shortest bond and so grow with it, are V ±2.08 μB.", "This is the lowest state found from 11 collinear starts. On the structure relaxed from parallel spins, rougher runs with fewer k-points give the states these energies in meV per V, by the share of V–V pairs that are opposed: this order (half at 3.38 Å, all at 4.78 Å and half at 4.90 Å), −103; half at 3.38 Å, 3/4 at 4.78 Å and 5/8 at 4.90 Å, −93; half at 3.38 Å, half at 4.78 Å and 3/4 at 4.90 Å, −85; half at 3.38 Å, half at 4.78 Å and half at 4.90 Å, −78; all at 3.38 Å, none at 4.78 Å and half at 4.90 Å, −10.7; parallel, 0. With each relaxed and with the full k-points, this state lies 111 meV per V below parallel spins. The list leaves out further states, from −72 up.", "Band gap (SCAN): none, so it is a metal. The density of states at the Fermi level, averaged over about 0.1 eV, is 0.36 per eV per atom."]}, "run_times": {"this_calculation": ["VASP, SCAN single point, 8 runs (6 atoms, light settings): from 4.0 min (72 k-points, spin-polarised) to 16 min (336 k-points, spin-polarised) on 4 vCPUs (AMD EPYC), summing to 74 min.", "VASP, SCAN single point, 10 runs (spin-polarised): from 9.5 min (12 atoms, 120 k-points, light settings) to 90 min (24 atoms, 84 k-points, light settings) on 16 vCPUs, summing to 3.8 h.", "The learned potential PET-OMat, finite-difference Hessian to precondition DFT's relaxation, 9 runs: from 5 s (6 atoms) to 12 s (12 atoms) on 4 vCPUs, summing to 77 s.", "VASP, SCAN relaxation, 6 runs (6 atoms, spin-polarised): from 9.9 min (200 k-points, 3 steps) to 28 min (560 k-points, 5 steps) on 16 vCPUs, summing to 1.8 h.", "VASP, SCAN relaxation, 3 runs (12 atoms, spin-polarised): from 48 min (96 k-points, 6 steps) to 85 min (240 k-points, 3 steps) on 32 vCPUs, summing to 3.3 h.", "VASP, SCAN single point with band energies (6 atoms, 480 k-points, bands at 621 k-points, spin-polarised): 30 min on 32 vCPUs (AMD EPYC).", "Together these used 216 vCPU-hours."]}}